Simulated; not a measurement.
{"what": "The passage of one Mo atom through graphene with a six-atom hole (one ring) whose 6 rim atoms each carry one H.", "series": ["Metals through graphene with a six-atom hole (one ring) whose 6 rim atoms each carry one H (the metal changes)", "Mo through openings in graphene (the opening changes)", "Mo through sheets with a six-atom hole (one ring) whose 6 rim atoms each carry one H (the sheet changes)"], "method": "Plane-wave PAW DFT in our DFT code, with a smooth cutoff about 510 eV, Gaussian smearing of 0.05 eV, a dipole correction and a search for lower electronic states at each minimum and top. Structures, and every value that names no other method, are from r²SCAN+rVV10 on a shifted 2×2 k-mesh, at its own lattice constant. The values of HSE06+rVV10, rev-vdW-DF2, RPBE are single points at those structures, and not their own minima or saddles. HSE06's rVV10 has our DFT code's own fitted damping. RPBE has no dispersion. Each value under energies includes the change that r²SCAN+rVV10 gave on a shifted 4×4 k-mesh. The periodic cell is neutral, with one guest, and the sheet free-standing, with no substrate, metal film or field. Energies are static, with no zero-point or thermal terms, and with collinear spin and no spin–orbit coupling.", "search": "The learned potential PET-MAD-S 1.6 proposed the structures: it dropped the atom on up to ten spots of each face (or of one, where they're alike) and put it at 32 random places in the sheet, all within 3.4 Å of the defect's middle, and relaxed 9 ways through, of which 2 had their minima relaxed in DFT. The minima and tops given here were then relaxed in r²SCAN+rVV10, with every atom free and the cell fixed, the tops by a climbing elastic band. The atom was also dropped into the widest channel in r²SCAN+rVV10 itself. The path is the lowest over all those hops, which may be joined through copies by symmetry. Hops that looked far lower than the highest weren't climbed. No path was tried on which the atom stays behind in place of one of the sheet's, so a lower route may exist. This is a second and harder search, which found a lower path than the first.", "lab_check": "The barriers are unchecked, as we found no measured one for a metal's passage through a known opening. Against related measurements, mostly on supported sheets or bulk crystals, r²SCAN+rVV10 missed two of our marks. Taking a top under the free atom's energy plus 0.3 eV as passable, it gave 4 of 5 reported outcomes (3 of them inferred with DFT's help), but not the only one that was blocked, Au at bilayer silica. For K on graphene it gave a binding 46% (0.46 eV) stronger, and a height just over 7% lower, than those on graphite, against marks of 25% and 7%. It met our marks on 6 bond lengths in graphene's holes (1.2% off on average; 4 are EXAFS fits of N-doped carbon powders) and on adatoms' sites and magnetism (5 of 6 right, but not Co's site).", "known_errors": "The search can miss a lower path or minimum. A second one, with other random starts and twice the effort, moved 5 of 58 random cases' barriers by over 0.1 eV: one down by 0.4 eV (53%), and four up by 8 to 14%. Another learned potential led DFT to a barrier over 0.1 eV lower in 2 of 27 (by 4 to 5%), and to such a deeper minimum in 1 of 28 (by 7% of its binding). Cells about twice as large moved 10 barriers by 0.05 eV on average (1.5% of their mean, but 45% of the smallest), and their binding energies by up to 7%, though the cases that depend most on the k-mesh weren't among them. In 4 cases VASP, on the same structures, differed by up to 0.02 eV in the barrier (at most 8%) and up to 0.13 eV in the binding energy (29% of that one).", "definitions": "A minimum counts if the guest has pulled none of the sheet's atoms from its place and lies within 4.2 Å of the defect's axis, or else only where no other was found. A landing is the lowest such one that an atom dropped from that side relaxed into, which can lie within the sheet, or at which the proposed paths stopped at over 0.5 Å from the middle on that side, if the way from there has the same top. A barrier is the path's top over that landing, so it leaves out the energy to get away again afterwards. The binding energy is the free atom's and the empty sheet's, less that of the deepest minimum that counts, which needn't lie on the path. A height is over the sheet's middle plane, as that lies about the atom. The solid metal is bcc Mo.", "empty_sheet": {"cell": "C66H6", "unstrained_lattice_constant_A": 2.455, "faces_are_alike": true, "widest_straight_channel_radius_to_the_nuclei_A": 1.82, "buckling_A": 0.02, "cell_moment_muB": {"r²SCAN+rVV10": 0.0, "HSE06+rVV10": 0.0, "rev-vdW-DF2": 0.0, "RPBE": 0.0}, "work_function_of_the_upper_face_eV": 4.26, "about": "This is the lowest form that was found from starts near the plain cut. One whose atoms have hopped to other sites could be lower.", "largest_move_as_the_opening_relaxed_A": 0.13}, "free_atom_moment_muB": {"r²SCAN+rVV10": 6.0, "HSE06+rVV10": 6.0, "rev-vdW-DF2": 6.0, "RPBE": 6.0}, "outcome": "A trap lies on the path, out of which the atom has to climb about 1.4 eV in r²SCAN+rVV10, more than the barrier from above.", "energies": {"barrier_from_above_eV": {"r²SCAN+rVV10": 0.78, "HSE06+rVV10": 0.99, "rev-vdW-DF2": 0.71, "RPBE": 0.82}, "binding_energy_eV": {"r²SCAN+rVV10": 0.56, "HSE06+rVV10": 0.59, "rev-vdW-DF2": 0.92, "RPBE": 0.24}, "top_over_the_free_atom_eV": {"r²SCAN+rVV10": 0.21, "HSE06+rVV10": 0.4, "rev-vdW-DF2": -0.21, "RPBE": 0.59}, "deepest_minimum_over_the_solid_metal_eV": {"r²SCAN+rVV10": 5.43}, "top_over_the_solid_metal_eV": {"r²SCAN+rVV10": 6.21}, "deepest_minimum_over_an_adatom_on_the_perfect_sheet_eV": {"r²SCAN+rVV10": -0.27, "HSE06+rVV10": -0.32, "rev-vdW-DF2": -0.57, "RPBE": -0.41}, "top_over_an_adatom_on_the_perfect_sheet_eV": {"r²SCAN+rVV10": 0.51, "HSE06+rVV10": 0.67, "rev-vdW-DF2": 0.14, "RPBE": 0.41}}, "agreement": {"barrier_from_above": "The 4 functionals span 0.28 eV (36% of r²SCAN+rVV10's value), and agree on the sign.", "binding_energy": "The 4 functionals span 0.68 eV (121% of r²SCAN+rVV10's value), and agree on the sign.", "top_over_the_free_atom": "The 4 functionals span 0.80 eV (381% of r²SCAN+rVV10's value), and differ in sign."}, "landing_from_above": {"height_A": 1.87, "nearest_neighbours_A": {"C": [2.18, 2.21, 2.46]}, "guest_hirshfeld_moment_muB": 3.89, "guest_bader_charge_e": 0.65, "largest_move_of_a_sheet_atom_A": 0.78, "cell_moment_muB": {"r²SCAN+rVV10": 4.0, "HSE06+rVV10": 4.0, "rev-vdW-DF2": 4.0, "RPBE": 4.0}, "work_function_of_the_upper_face_eV": 3.82}, "top_of_the_path": {"height_A": -0.56, "nearest_neighbours_A": {"H": [1.73], "C": [2.09, 2.16]}, "guest_hirshfeld_moment_muB": 2.94, "guest_bader_charge_e": 0.9, "largest_move_of_a_sheet_atom_A": 1.49, "cell_moment_muB": {"r²SCAN+rVV10": 4.0, "HSE06+rVV10": 4.0, "rev-vdW-DF2": 4.0, "RPBE": 4.0}, "work_function_of_the_upper_face_eV": 4.11, "energy_of_bending_the_sheet_alone_eV": 3.37}, "lower_minimum_with_an_atom_of_the_sheet_out_of_its_place": {"under_the_deepest_that_counts_eV": 0.59, "height_A": -0.0, "from_the_axis_A": 1.05, "nearest_neighbours_A": {"H": [1.7, 1.7], "C": [2.04, 2.04]}, "sheet_bonds_opened": ["C–H from 1.08 to 3.12 Å", "C–H from 1.08 to 3.14 Å"]}, "path": {"about": "From above to below, in r²SCAN+rVV10, without the finer mesh. Energies count from the landing from above, and the images' include the smearing's entropy.", "steps": [{"minimum_eV": 0.0, "height_A": 1.87, "nearest_neighbours_A": {"C": [2.18, 2.21, 2.46]}}, {"hop": "climbed", "top_eV": 0.78, "images_height_A": [1.87, 1.52, 0.56, 0.18, 0.95, 1.3], "images_eV": [0.02, 0.16, 0.78, 0.05, 0.16, -0.24], "images_cell_moment_muB": [4.0, 4.0, 4.0, 2.0, 2.0, 2.0], "its_dips_relaxed": [{"minimum_eV": 0.0, "height_A": 0.08, "nearest_neighbours_A": {"H": [1.68, 1.77], "C": [2.04, 2.15]}}]}, {"minimum_eV": -0.24, "height_A": 1.3, "nearest_neighbours_A": {"H": [1.75], "C": [1.96, 2.13, 2.44, 2.45]}}, {"hop": "climbed", "top_eV": 0.15, "images_height_A": [1.3, 0.95, 0.03, 0.07, 0.52, 0.95], "images_eV": [-0.24, 0.15, -0.52, -0.55, -0.2, -0.36], "images_cell_moment_muB": [2.0, 2.0, 2.0, 2.0, 2.0, 2.0], "its_dips_relaxed": [{"minimum_eV": -0.59, "height_A": -0.0, "nearest_neighbours_A": {"H": [1.7, 1.7], "C": [2.04, 2.04]}}]}, {"minimum_eV": -0.36, "height_A": 0.95, "nearest_neighbours_A": {"H": [1.69, 1.71], "C": [2.02, 2.02]}}, {"hop": "climbed", "top_eV": 0.01, "images_height_A": [0.95, 0.79, 0.46, 0.09, -0.06, -0.05, -0.06, -0.15, -0.18], "images_eV": [-0.36, -0.31, -0.15, -0.15, -0.2, -0.21, -0.15, 0.01, 0.0], "images_cell_moment_muB": [2.0, 2.0, 2.0, 2.0, 2.0, 2.0, 2.0, 2.0, 2.0], "its_dips_relaxed": [{"minimum_eV": -0.21, "height_A": -0.06, "nearest_neighbours_A": {"H": [1.65, 1.68], "C": [2.04, 2.04]}}]}, {"minimum_eV": 0.0, "height_A": -0.18, "nearest_neighbours_A": {"H": [1.69, 1.76], "C": [2.04, 2.13]}}, {"hop": "climbed", "top_eV": 0.19, "images_height_A": [-0.18, -0.37, -0.81, -1.11, -1.3], "images_eV": [0.0, 0.08, 0.19, -0.07, -0.24], "images_cell_moment_muB": [2.0, 2.0, 2.0, 2.0, 2.0]}, {"minimum_eV": -0.24, "height_A": -1.3, "nearest_neighbours_A": {"H": [1.75], "C": [1.96, 2.13, 2.44, 2.45]}}, {"hop": "climbed", "top_eV": 0.79, "images_height_A": [-1.3, -1.09, -0.69, -0.19, -0.1, -0.56, -1.53, -1.9, -1.87], "images_eV": [-0.24, 0.0, 0.18, 0.01, 0.06, 0.79, 0.15, 0.02, 0.02], "images_cell_moment_muB": [2.0, 2.0, 2.0, 2.0, 2.0, 4.0, 4.0, 4.0, 4.0], "its_dips_relaxed": [{"minimum_eV": 0.0, "height_A": -0.18, "nearest_neighbours_A": {"H": [1.69, 1.77], "C": [2.04, 2.13]}}]}, {"minimum_eV": 0.0, "height_A": -1.87, "nearest_neighbours_A": {"C": [2.18, 2.21, 2.46]}}], "crosses_this_far_from_the_axis_A": 1.1, "higher_paths_tops_eV": [3.31]}, "structures": {"about": "Cartesian positions in Å, from r²SCAN+rVV10, of the guest and of 24 of the sheet's atoms about its way.", "cell": [[14.728, 0.0, 0.0], [-7.364, 12.755, 0.0], [0.0, 0.0, 14.0]], "empty": ["C -1.22 3.55 0.00", "C 0.00 2.89 -0.01", "C 2.47 -2.83 0.00", "C 2.51 -1.45 0.00", "C 2.51 1.45 -0.01", "C 3.69 0.72 0.00", "C 1.22 3.55 -0.01", "C 2.47 2.83 -0.01", "C 3.69 -0.72 0.00", "C -3.69 0.72 0.00", "C -2.47 -2.83 0.01", "C -1.22 -3.55 0.01", "C -3.69 -0.72 0.00", "C -2.51 -1.45 0.01", "C -2.50 1.45 0.00", "C -2.47 2.83 0.00", "C 0.00 -2.89 0.01", "C 1.22 -3.55 0.00", "H -1.57 -0.91 0.01", "H -1.57 0.91 0.00", "H 0.00 1.82 -0.01", "H 1.57 0.91 -0.01", "H 1.57 -0.91 0.00", "H 0.00 -1.82 0.01"], "landing_from_above": ["Mo -2.65 0.34 1.71", "C -1.22 3.56 0.01", "C 0.00 2.89 0.06", "C 2.47 -2.83 0.09", "C 2.50 -1.45 0.12", "C 2.50 1.45 0.13", "C 3.69 0.72 0.11", "C 1.21 3.55 0.08", "C 2.47 2.83 0.10", "C 3.69 -0.72 0.11", "C -3.70 0.71 -0.19", "C -2.46 -2.84 -0.11", "C -1.22 -3.56 -0.04", "C -3.70 -0.73 -0.25", "C -2.49 -1.44 -0.25", "C -2.43 1.41 -0.17", "C -2.45 2.85 -0.04", "C 0.00 -2.89 0.01", "C 1.22 -3.55 0.05", "H -1.58 -0.93 -0.54", "H -1.62 1.01 -0.77", "H -0.02 1.81 0.11", "H 1.57 0.91 0.16", "H 1.57 -0.91 0.14", "H -0.01 -1.81 0.03"], "top_of_the_path": ["Mo -1.01 0.09 -0.44", "C -1.23 3.56 0.24", "C 0.00 2.89 0.29", "C 2.47 -2.84 -0.24", "C 2.51 -1.45 -0.18", "C 2.51 1.44 0.03", "C 3.69 0.72 -0.03", "C 1.22 3.55 0.14", "C 2.47 2.83 0.08", "C 3.69 -0.73 -0.12", "C -3.72 0.70 0.24", "C -2.45 -2.81 -0.20", "C -1.22 -3.55 -0.29", "C -3.70 -0.71 0.08", "C -2.45 -1.39 -0.11", "C -2.47 1.40 0.47", "C -2.46 2.85 0.29", "C 0.01 -2.91 -0.42", "C 1.23 -3.56 -0.29", "H -1.40 -0.98 0.87", "H -1.98 1.09 1.42", "H 0.02 1.84 0.59", "H 1.57 0.90 0.04", "H 1.57 -0.92 -0.15", "H 0.02 -1.86 -0.68"]}, "run_times": ["relaxation with r²SCAN+rVV10 in our DFT code (2 atoms): 4 s on 8 vCPUs (AMD EPYC).", "starting structures, relaxed by the learned potential PET-MAD-S 1.6 (72 atoms): 65 s on 4 vCPUs (AMD EPYC).", "r²SCAN+rVV10 relaxations in our DFT code, with searches for lower electronic states, 23 runs (72 to 73 atoms): 57 to 1,556 s each on 16 vCPUs (AMD EPYC, AMD EPYC 9755).", "a search for resting places and paths, by the learned potential PET-MAD-S 1.6 (73 atoms): 1,496 s on 8 vCPUs (AMD EPYC).", "r²SCAN+rVV10 climbing elastic band in our DFT code, with a search for lower electronic states at its top, 10 runs (73 atoms): 1,547 to 4,854 s each on 16 vCPUs (AMD EPYC 9755).", "single points in our DFT code, with searches for lower electronic states, by r²SCAN+rVV10, rev-vdW-DF2, RPBE, 4 runs (1 to 73 atoms): 44 to 845 s each on 16 vCPUs (AMD EPYC, AMD EPYC 9755).", "HSE06+rVV10 single point in our DFT code, started from r²SCAN+rVV10's, with searches for lower electronic states, 2 runs (73 atoms): 26 to 35 s each on one H100.", "single points in our DFT code, with searches for lower electronic states, by r²SCAN+rVV10 (72 atoms): 525 s on 16 vCPUs (AMD EPYC 9755).", "HSE06+rVV10 single point in our DFT code, started from r²SCAN+rVV10's, with searches for lower electronic states, 2 runs (1 to 72 atoms): 12 to 26 s each on one H200.", "r²SCAN+rVV10 relaxation of the solid metal in our DFT code (1 atoms): 9 s on 8 vCPUs (AMD EPYC)."]}